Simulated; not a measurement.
{"material": "amorphous Hf₀.₆Nb₀.₄O₁.₆N₀.₄ on GaN", "family": "amorphous insulators on GaN and silicon carbide", "design": {"channel": "GaN", "host": "Hf", "guest": "Nb", "share": 0.4, "nitrogen": 0.2}, "what": "band alignment of amorphous Hf₀.₆Nb₀.₄O₁.₆N₀.₄ on GaN(0001)", "method": "The line-up is the mean of 10 stacks in r²SCAN, and the insulator's edges are the median of 6 vibrating cells in dielectric-dependent PBE0. All were quenched with the learned potential PET-MAD. The channel's edges are HSE06's, with spin–orbit coupling. The code is our DFT code, but for the channel's lattice and spin–orbit shift and the permittivity, which are VASP's. The interfaces are abrupt, with no interlayer. A stack has a gap if r²SCAN gives it over 0.3 eV at its one k-point. The others are averaged in, and the barriers are unsound if they are the majority. The optical permittivity is from r²SCAN in VASP.", "check_against_measurements": {"summary": "Barriers for holes were compared with 18 photoemission values from three groups, mostly of simple oxides on GaN. A change of insulator within one group's values was 0.63 eV off, against 1.03 eV for predicting no change, but among the metal oxides alone it was hardly better than predicting no change. Barriers for electrons failed the same check (1.6 eV off, no better than no change), and oxynitrides, the interface's own dipole and the other properties are unchecked.", "properties": {"barrier for holes": {"bar": "missed, with an error in a change of 0.63 eV, where 0.5 was allowed and predicting no change gives 1.03", "least_change_taken_as_resolved": "0.65 eV"}}, "failed": {"barrier for electrons": "an error in a change of 1.63 eV, against a bar of 0.50 and 1.60 for predicting no change"}}, "known_limit": "Against 12 measured cases on GaN and SiC, ten of this method's conduction edges were within about 0.8 eV, as often high as low. MgO's was about 3 eV too low, and that of an oxide of Al and Ti 1.5 eV too high. So a change in the barrier for electrons between insulators was no better than predicting none.", "caveats": ["By our own rule, a cell is partly crystallised if its cations' strongest Bragg peak is over half a perfect crystal's. Glassy ones have 0.15 to 0.4 of it, and some lie between.", "The hybrid's gaps of these glasses can miss those of real films by about 2 eV either way. Silica's is 9.9 eV against a measured 8.9 (Afanas'ev and Stesmans, 2000), and MgO's barriers on GaN are 2.3 eV for holes and 0.1 for electrons, against a measured 1.2 and 2.8 (Supardan and colleagues, 2019)."], "against_photoemission": "This very pair wasn't compared. In the check's HfO₂ on GaN, the barrier for holes is 0.31 eV above the median of 2 series of measurements (whose values span 1.3 eV). Nitrogen moves the valence edge, and this design may miss by another amount.", "percent_of_stacks_with_a_gap": 100.0, "channel_gap_ev": 3.154, "values": {"electron_barrier_ev": 0.688, "hole_barrier_ev": 0.046, "insulator_gap_ev": 3.888, "density_g_cm3": 7.045, "optical_permittivity": 4.961}, "standard_errors_of_sampling": {"electron_barrier_ev": 0.108, "hole_barrier_ev": 0.083, "insulator_gap_ev": 0.169, "density_g_cm3": 0.073, "optical_permittivity": 0.083}, "partly_crystallised_but_counted_with_the_rest": {"stacks": "0 of 10", "cells_of_the_glass": "0 of 6"}, "definitions": "The barrier for holes is the channel's valence edge less the insulator's, and that for electrons is the insulator's conduction edge less the channel's. By our own rule, the glass's valence edge passes over one filled level for every 20 anions, which in oxides usually puts it 0.2 to 0.7 eV under the highest, and with nitrogen can put it further. Its conduction edge passes over up to as many empty levels that are spread over fewer than ten atoms.", "run_times": ["r²SCAN and HSE06 on the channel's crystal in our DFT code (4 atoms): 11 s on 16 vCPUs (Intel Xeon).", "melt, quench and vibrations of the glass with PET-MAD, 6 runs (105 atoms): 1,153 to 2,369 s each on 4 vCPUs (AMD EPYC, Intel Xeon).", "r²SCAN relaxation of the glass in our DFT code, 6 runs (105 atoms): 283 to 1,343 s each on 16 vCPUs (AMD EPYC, Intel Xeon).", "levels of the glass in our DFT code, once with HSE06 and twice with dielectric-dependent PBE0, 6 runs (105 atoms): 607 to 931 s each on 16 vCPUs (Intel Xeon).", "melt and quench of the insulator on the channel with PET-MAD, 10 runs (281 atoms): 701 to 1,917 s each on 16 vCPUs (AMD EPYC, Intel Xeon).", "r²SCAN relaxation of the stack in our DFT code, 10 runs (371 atoms): 555 to 1,282 s each on 16 vCPUs (AMD EPYC, Intel Xeon)."]}